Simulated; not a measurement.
{"title": "A matched pair for the selective deposition of HfO₂: Hf(OiPr)₄, with no inhibitor, on oxidised Mo and on SiO₂", "precursor": "Hf(OiPr)₄ [tetraisopropoxohafnium]", "series": ["Selective deposition: Hf(OiPr)₄ [tetraisopropoxohafnium], with no inhibitor, on two surfaces. The first is each member in turn, and the second is amorphous SiO₂ with 4.1 OH per nm²", "Selective deposition: each precursor, with no inhibitor, on two surfaces. The first is amorphous MoO₃ with 4.1 OH per nm² (a model of molybdenum's native oxide), and the second is amorphous SiO₂ with 4.1 OH per nm²"], "method": "Plane-wave PAW DFT, on periodic slabs. Learned potentials quenched any glass and proposed the poses and paths, and r²SCAN+rVV10 refined the lowest, so it gives the structures, bond lengths and charges. The other functionals' energies are single points on those structures, with hybrids only where the slab has a gap. A lower pose or path may exist, and only a few sorts of first reaction were searched.", "known_errors": "Such calculations failed our test of whether they predict a measured selectivity. A kinetic rule, which we fixed beforehand, turned their energies into a call of growth on one surface, on the other, or with no selectivity. It was right for 22 of 50 published cases (44%), where always saying “no selectivity” is right for 25. Of the 25 selective cases it got 6 and had 3 backwards, and it called 9 of the other 25 selective. Where all the functionals agreed it was right for 19 of 38. On 24 further cases it got 11, as does that same guess. This tests the slabs, the energies and that rule together, and says nothing of any one energy's accuracy. The simpler comparisons of rates that are given here weren't tested themselves, and neither they nor the methods' agreement should be read as a forecast of whether or where a film grows. Each surface is one small, ideal patch, which is taken to stay as it is. A rate is that of the most reactive site that was found, however scarce, so a face with few such sites can seem as reactive as one with many. Steps, grain boundaries, dirt, later reactions, the precursor's decomposition in the gas and the growth of nuclei are left out, so a ratio of first steps' rates isn't a film's selectivity. This method's transition states missed our check against measurements: r²SCAN+rVV10 put 18 of 19, mostly of small molecules on silicon and metals, lower against the gas than experiments do, and was off by 0.38 eV on average (76% of their mean size, or 3.7 decades in a rate at 250 °C), and rev-vdW-DF2 by 0.30 eV (59%). A second check judged r²SCAN+rVV10's mean errors by pass marks that we fixed beforehand. Its measurements are mostly of small molecules, and its desorptions mostly of weakly bound ones, near 200 K. The 55 free-energy barriers to desorption from metals were 22% off, mostly too high, which passes, but is no better than guessing one value for all (rev-vdW-DF2 was 30% off, mostly too low, and misses). Without Au and Ag r²SCAN+rVV10's error is 32%, which would miss. The 31 on bare oxides and graphite were 18% off, which passes (rev-vdW-DF2 was 29% off, and misses). The 20 prefactors of desorption were 1.5 decades off, mostly too high, which only just passes, but is no better than guessing one value for all. The 16 free-energy barriers to a first reaction on metals were 26% off, mostly too low, which misses (rev-vdW-DF2 was 26% off, mostly too low, and misses). The 14 free-energy barriers to a layer's decomposition on metals were 51% off, mostly too high, which misses, and is no better than guessing one value for all (rev-vdW-DF2 was 50% off, and misses). The worst was four times too high, in a perfect layer that left its fragments no free site, and 3 more layers gave no value. The 10 chances that a precursor reacts at a collision were 4.2 decades off, too high in 8, which misses, and is no better than guessing one value for all (rev-vdW-DF2 was 4.0 decades off, too high in 8, and misses). About half of those references are our estimates from the dose that saturates a face, whereas the calculation is for its best site. The 12 chances that H₂ or CH₄ reacts at a collision with a metal were 1.6 decades off, too high in 12, which passes (rev-vdW-DF2 was 1.0 decades off, too high in 10, and passes). The 43 full layers' densities were 27% off, which misses. On metals the outcome was right for 42 of 43 molecules that react on heating, and 18 of 27 that leave whole, which misses. Another 5 of its slowest cases hadn't ended. No rate was checked for a precursor of Mo, Ru or Hf, on a native oxide, or for any precursor on a layer. The SiO₂ slab isn't in its lowest form. The values here count from the slab as it was prepared, unless they say otherwise.", "definitions": "Energies are electronic ones, in eV, with no zero-point term. A binding energy, a top and a reaction energy count from the surface and the molecule apart, and are negative where they lie lower. A reaction's top is its highest saddle, or what stands in for one, and its products may lie higher still. Its barrier is that top above the whole molecule's bound state, as it's given. No barrier was searched between that state and the gas or a path's start, so the desorption barrier is taken as the binding's size. A reaction's values are those of the site where its path was followed, and its product may lie lower at another. A table of the fastest reaction's rates takes each method's own fastest at each temperature. A star marks what is bound to the surface, and ·H a molecule or ligand that has taken up a hydrogen.", "rates": {"about": "Rates are by transition-state theory, from each named method's energies on r²SCAN+rVV10's structures, with a value for each temperature. The spread is the range of the methods' logarithms. rev-vdW-DF2 and optB88-vdW are close kin, so their agreement shows little. Gases are ideal, with their translation, rigid rotation, symmetry number and spin. Calculated vibrations are r²SCAN+rVV10's harmonic ones, of the whole molecule and of the surface's light atoms that it engages. A small imaginary one counts as real, and any under 50 cm⁻¹ is raised to that. Estimated vibrations come from a rule of ours, which turns a gas's rigid motions into soft vibrations and is fitted to calculated ones, so their prefactors are only typical ones. On 919 calculated states, most of them outside that fit, it misses the free energy's thermal part by 12% on average (about 13-fold in a rate at 280 °C), and by far more with bulky ligands, so it's shifted to match a like calculated state where there is one. Every site is taken to cover 0.2 nm², to match the calculated one, to ignore its neighbours and to trap each molecule that strikes it while it's empty. Desorption follows from that by detailed balance. “At once” marks a constant over kT/h, about 10¹³ s⁻¹, where this theory fails and no spread is given. A reaction's rate is how fast an unreacted site is converted for good, if that were its only reaction. A product can fall back until its by-product leaves, or until a further step uses it up, which is assumed to take a second. Only the time that a site spends unreacted is counted, so a rate can exceed that step's. The rate includes the wait for a molecule, so it can't exceed the collisions, and methods that all reach that limit may still differ on the barrier. Tunnelling, other conformers and a weakly bound molecule's free gliding are left out, so the spread isn't the whole error. These are single steps on an ideal face, and not rates of growth.", "celsius": [150, 250, 350], "pressures_Pa": {"precursor": 10}}, "surfaces": {"oxidised Mo": {"is": "amorphous MoO₃ with 4.1 OH per nm² (a model of molybdenum's native oxide)", "note": "This is one patch of 1.5 nm² of one glass, whose sites differ from each other and from other patches'. It has a hollow about 5 Å deep. All of its Mo is Mo(VI), where a real native oxide has lower oxides and the metal beneath it, which can take or give electrons.", "slab's_band_edges_from_the_vacuum_eV": {"r²SCAN+rVV10": {"highest_filled": -8.36, "lowest_empty": -6.07}, "HSE06-D3(BJ)": {"highest_filled": -9.15, "lowest_empty": -5.84}}}, "SiO₂": {"is": "amorphous SiO₂ with 4.1 OH per nm²", "note": "This is one patch of 1.5 nm² of one glass, whose sites differ from each other and from other patches'. It has strained small rings, and hollows about 5 Å deep.", "slab's_band_edges_from_the_vacuum_eV": {"r²SCAN+rVV10": {"highest_filled": -8.15, "lowest_empty": -1.93}, "HSE06-D3(BJ)": {"highest_filled": -9.09, "lowest_empty": -1.75}}}}, "precursor_on_the_clean_surfaces": {"oxidised Mo": {"cell": "1.46 nm², 105 atoms before the gas, 1×1 k-points and 540 eV", "doubts": ["Some of these results are doubtful; see the notes after them."], "whole_molecule": {"held_by": "1 bond between its O and the face's Mo and 2 bonds between its Hf and the face's O", "shortest_distances_Å": {"its O to the face's Mo": 2.02, "its Hf to the face's O": 2.21}, "its_most_stretched_bond": "Hf–O, by 19%", "bader_charge_of_the_bound_molecule_e": 0.27, "binding_energy_eV": {"r²SCAN+rVV10": -2.01, "rev-vdW-DF2": -1.7, "optB88-vdW": -2.23, "HSE06-D3(BJ)": -1.85, "spread": "0.53 eV (26%)"}, "vibrations": "calculated", "desorption": {"log10_prefactor_per_second_at_250_C": 21.7, "log10_rate_constant_per_second": {"r²SCAN+rVV10": [-0.7, 3.6, 6.5], "rev-vdW-DF2": [2.9, 6.6, 9.0], "optB88-vdW": [-3.4, 1.4, 4.6], "HSE06-D3(BJ)": [1.1, 5.1, 7.7], "spread": [6.3, 5.2, 4.4]}}}, "fastest_reaction_by_r²SCAN+rVV10_at_250_C": {"equation": "O–H* + Hf(OiPr)₄ → O–Hf(OiPr)₃* + iPrOH", "doubts": ["Some of these results are doubtful; see the notes after them."], "sort": "exchange of its OiPr with the face's O–H", "reaction_energy_with_the_by_product_in_the_gas_eV": {"r²SCAN+rVV10": -0.98, "rev-vdW-DF2": -0.91, "optB88-vdW": -1.23, "HSE06-D3(BJ)": -0.85, "spread": "0.38 eV (39%)"}, "desorption_barrier_of_the_by_product_eV": {"r²SCAN+rVV10": 0.96, "rev-vdW-DF2": 0.79, "optB88-vdW": 0.86, "HSE06-D3(BJ)": 0.94, "spread": "0.17 eV (18%)"}, "vibrations": "calculated and estimated", "notes_on_the_results": {"doubts": ["No barrier was found on the path to its product, so its rate is an upper limit."]}}, "other_reactions": [{"equation": "Hf(OiPr)₄ → Hf(OiPr)₃* + OiPr*", "doubts": ["Some of these results are doubtful; see the notes after them."], "r²SCAN+rVV10": {"reaction_energy_eV": -2.09}, "notes_on_the_results": {"doubts": ["Its top is a constrained structure, and no saddle.", "At 250 °C its product mostly falls back.", "On its path the molecule comes near its periodic image, so the values include that contact."]}}], "notes_on_the_results": {"doubts": ["The face has rearranged under the bound molecule, in that 1 of its Mo–O bonds parted. The binding includes that, and no barrier to it was searched for.", "D3's coefficients for Mo switch near these structures, by a step of about 0.18 eV for each such atom, so HSE06-D3(BJ)'s values are less sure."]}}, "SiO₂": {"cell": "1.45 nm², 101 atoms before the gas, 1×1 k-points and 540 eV", "whole_molecule": {"held_by": "1 bond between its Hf and the face's O and 2 hydrogen bonds between its O and the face's H", "shortest_distances_Å": {"its Hf to the face's O": 2.4, "its O to the face's H": 1.46}, "its_most_stretched_bond": "Hf–O, by 5%", "bader_charge_of_the_bound_molecule_e": 0.12, "binding_energy_eV": {"r²SCAN+rVV10": -1.68, "rev-vdW-DF2": -1.48, "optB88-vdW": -1.9, "HSE06-D3(BJ)": -1.7, "ωB97M-V": -1.64, "spread": "0.42 eV (25%)"}, "vibrations": "calculated", "desorption": {"log10_prefactor_per_second_at_250_C": 21.3, "log10_rate_constant_per_second": {"r²SCAN+rVV10": [1.7, 5.5, 8.0], "rev-vdW-DF2": [4.1, 7.4, 9.6], "optB88-vdW": [-0.9, 3.3, 6.2], "HSE06-D3(BJ)": [1.5, 5.3, 7.8], "ωB97M-V": [2.2, 5.8, 8.3], "spread": [5.0, 4.1, 3.4]}}}, "fastest_reaction_by_r²SCAN+rVV10_at_250_C": {"equation": "O–H* + Hf(OiPr)₄ → O–Hf(OiPr)₃* + iPrOH", "doubts": ["Some of these results are doubtful; see the notes after them."], "sort": "exchange of its OiPr with the face's O–H", "lengths_at_its_top_Å": {"O–H, parting": 1.12, "H–O, forming": 1.31, "Hf–O, forming": 2.34}, "reaction_energy_with_the_by_product_in_the_gas_eV": {"r²SCAN+rVV10": -1.2, "rev-vdW-DF2": -1.12, "optB88-vdW": -1.41, "HSE06-D3(BJ)": -1.34, "ωB97M-V": -1.22, "spread": "0.29 eV (24%)"}, "desorption_barrier_of_the_by_product_eV": {"r²SCAN+rVV10": 0.94, "rev-vdW-DF2": 0.81, "optB88-vdW": 1.0, "HSE06-D3(BJ)": 0.83, "ωB97M-V": 0.94, "spread": "0.19 eV (20%)"}, "vibrations": "calculated", "log10_prefactor_per_second_at_250_C": 12.2, "notes_on_the_results": {"doubts": ["Another proposed path, which might be lower, came to nothing in DFT."]}}}}, "comparison": {"about": "These are calculated steps on ideal slabs, and no forecast of whether or where a film grows, even where the methods agree. A rule that we built on such steps called 22 of 50 published cases of selective deposition rightly (44%), where always saying “no selectivity” gets 25. What follows comes from the same states as the rates above. The precursor's uptake is how often an empty site gains it for at least a second. Where the bound molecule stays that long, every collision is assumed to count, less any that a calculated saddle before that state turns back. Otherwise it's the collisions times the chance of its likeliest reaction that leaves its central atom there. It has a range where a product can fall back or carry that atom off, or where the whole molecule, if it ignored its neighbours, would fill most sites but leaves within a second, as the further step that uses that state up takes a second or no time. Where r²SCAN+rVV10 has a by-product leave within that second, its calculated exit is the further step, and gives no range.", "log10_of_the_precursor's_uptake_on_oxidised Mo_over_that_on_SiO₂": {"r²SCAN+rVV10": [0.0, 0.0, 0.0], "rev-vdW-DF2": [0.0, 0.0, 0.2], "optB88-vdW": [0.0, 0.0, 0.0], "HSE06-D3(BJ)": [0.0, 0.0, 0.0], "spread": [0.0, 0.0, 0.2]}, "at_250_C": "By r²SCAN+rVV10, on oxidised Mo the precursor is taken up by reacting (O–H* + Hf(OiPr)₄ → O–Hf(OiPr)₃* + iPrOH), at about 10^4 s⁻¹. On oxidised Mo DFT didn't search for a barrier on the way to that path's start, so the rate may be too high. On SiO₂ the precursor is taken up by reacting (O–H* + Hf(OiPr)₄ → O–Hf(OiPr)₃* + iPrOH), at about 10^4 s⁻¹. Its calculated uptake is within tenfold on the two by all 4 methods. It's over 1 s⁻¹ on both by all 4 methods."}, "run_times": {"about": "Measured hours of all the calculations that this pair draws on, most of which other records share. A card is a GPU.", "programs": ["dft", "dft", "PET-MAD-S 1.6.0", "dft-python", "simple-dftd3 1.7"], "r²SCAN+rVV10": {"core_hours": 471.44}, "rev-vdW-DF2": {"core_hours": 5.96}, "optB88-vdW": {"core_hours": 5.12}, "HSE06-D3(BJ)": {"core_hours": 21.9, "card_hours": 0.04}, "ωB97M-V": {"core_hours": 16.36, "card_hours": 0.08}, "searches, and other runs": {"core_hours": 210.79, "card_hours": 0.12}}}